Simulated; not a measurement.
{"formula": "NaLi2PuCl6", "space_group": "R3", "property": "magnetic ground state among collinear orders", "method": {"name": "r²SCAN+U (U = 1 eV on Pu)", "program": "dft", "known_error": "Our tests don't give its error for the magnetic order of a compound of Np or Pu, and it can choose the wrong order, or give one to a crystal that really has none."}, "notes": ["The moments are spins alone, and a site's is that within a sphere whose radius is about 0.4 of its atom's shortest bond.", "The values with spin–orbit coupling rest on a further run, with no atom moved and the spins started along c. All the others leave it out. A small change in an actinide's spin doesn't show that the coupling matters little.", "The moments on plutonium are the spins alone, without the orbital moment, which opposes the spin and is usually as large or larger. The real moments on plutonium, and their order, may be quite different, or they may vanish. With five 5f electrons plutonium's real moment is about 1 μB at most, and with six it is zero, so a larger spin here doesn't mean a larger real moment.", "With spin–orbit coupling a gap in r²SCAN+U is usually too narrow, so it needn't be nearer the real one than the gap without."], "caution": "Some of these results are doubtful; see the notes after them.", "structure": {"cell": {"a": 6.716, "c": 18.219}, "sites": [["Na", "3a", 0, 0, 0], ["Li", "3a", 0, 0, 0.2031], ["Li", "3a", 0, 0, 0.7063], ["Pu", "3a", 0, 0, 0.5056], ["Cl", "9b", 0.0355, 0.3422, 0.7722], ["Cl", "9b", 0.0456, 0.7033, 0.2713]], "relaxed_in": "r²SCAN+U (U = 1 eV on Pu)", "starting_structure": "a calculated one from the Alexandria database"}, "values": {"magnetic_order": "ferromagnetic", "kind_of_order_is_decided_in_this_method": false, "net_moment_μB_per_formula_unit": 5.0, "magnetisation_T": 0.25, "site_moments_μB": {"Pu": 4.72}, "with_spin_orbit": {"sizes_of_spin_moments_μB": {"Pu": 4.55}, "net_spin_moment_μB_per_formula_unit": 4.85}, "without_it_on_the_same_k_points": {"sizes_of_spin_moments_μB": {"Pu": 4.72}, "net_spin_moment_μB_per_formula_unit": 5.0}, "list_of_orders": [{"order": "parallel spins", "energy_meV_per_magnetic_atom": 0}, {"order": "spins opposed in none of the Pu–Pu pairs at 6.72 Å, all at 7.20 Å and all at 7.22 Å", "energy_meV_per_magnetic_atom": 0.1}, {"order": "spins opposed in 2/3 of the Pu–Pu pairs at 6.72 Å, none at 7.20 Å and all at 7.22 Å", "energy_meV_per_magnetic_atom": 0.1}, {"order": "spins opposed in 2/3 of the Pu–Pu pairs at 6.72 Å, half at 7.20 Å and none at 7.22 Å", "energy_meV_per_magnetic_atom": 0.1}]}, "ground_state": {"method": "r²SCAN+U", "program": "dft", "energy_above_hull_meV_per_atom": 28}, "notes_on_the_results": {"notes": ["By their coarse meshes of k-points, the list's energies can be several meV off.", "The lowest orders that were compared lie within 1 meV per magnetic atom of each other, so in this method the crystal would order only below about 10 K, if at all, unless other pairs of spins couple more strongly.", "The magnetic order is undecided, since the lowest states are too close to rank with confidence. One of them has opposed spins and no net moment, and the values are for another.", "This is the lowest state found from eight collinear starts. The list's distances and energies, per Pu, are from rougher runs with fewer k-points, on the structure relaxed from parallel spins. With the full k-points, and relaxed only where that promised a gain, the best other state lies 0.1 meV per Pu higher. The list leaves out further states, from +0.1 up.", "An order of the f orbitals shifts atoms by up to 0.05 Å, which is averaged out in the structure that is given. Before that averaging, Pu has 6 Cl at 2.72 to 2.76 Å.", "The electrons with a U may settle in several states, and this is the lowest that a search found in this cell. The orbitals with a U have less symmetry than the starting structure, and the atoms were free to follow. A run that starts from free atoms' orbitals, with high parallel spins, ends instead in another insulating state. That lies 7 meV per atom above the lowest state that a search of the orbitals finds, with both on a starting guess that a learned potential had relaxed and DFT hadn't."]}}